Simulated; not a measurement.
{"formula": "ScIr2Al2", "space_group": "P4/mbm", "property": "relaxed structure and formation energy", "method": {"name": "r²SCAN", "program": "our DFT code", "known_error": "On alloys and other crystals with few anions or none in our tests, it missed measured formation enthalpies by 0.05 eV per atom and volumes by 1.5% on average. Its competing phases and elements may have used any of our builds. Put on one zero, their energies agreed within 0.13 meV per atom in nine of ten, but about one magnetic run in fifty ended in another state."}, "notes": ["A learned potential took the relaxation's first steps, and DFT finished it. No distortion of lower symmetry was looked for, except any that an order of spins or orbitals brings, so the crystal may be unstable against one.", "The values with spin–orbit coupling rest on a further run, with no atom moved and the spins started along c. All the others leave it out. In our tests on six compounds, our DFT code and VASP differed by 0.01 eV per atom on average in the coupling's effect on the formation energy.", "The hull is built from a list of measured and predicted phases of these elements, in the same method. Most of those were relaxed by a learned potential and then loosely by DFT, which in a few left the potential's cell as it was.", "In our tests the cohesive energies of 22 transition metals missed by 0.4 eV per atom on average, and a compound carries its elements' errors in proportion.", "The states at the Fermi level are averaged over about 0.1 eV.", "The formation energy is relative to hcp Sc (ferromagnetic in r²SCAN, unlike the real metal; the moments lower that metal by about 40 meV per Sc atom), fcc Ir and fcc Al.", "Our list of phases has no other structure of this formula, so none was compared."], "caution": "Some of these results are doubtful; see the notes after them.", "values": {"formation_energy_eV_per_atom": -0.939, "energy_above_hull_meV_per_atom": 113, "cohesive_energy_eV_per_atom": 6.03, "band_gap_eV": 0.0, "states_at_fermi_level_per_eV_per_atom": 0.44, "unenhanced_sommerfeld_coefficient_mJ_per_K2_per_mol_of_atoms": 1.03, "density_g_per_cm3": 10.49, "volume_Å3_per_atom": 15.3, "magnetic_order": "ferromagnetic", "kind_of_order_is_decided_in_this_method": false, "net_moment_μB_per_formula_unit": 0.29, "formation_energy_with_spin_orbit_eV_per_atom": -0.919, "band_gap_with_spin_orbit_eV": 0.0, "states_at_fermi_level_with_spin_orbit_per_eV_per_atom": 0.45, "dimensions_of_bonding": 3, "is_polar": false, "nearest_neighbours_Å": {"Ir–Al": 2.54, "Sc–Sc": 2.83}, "neighbours": {"Sc": "2 Sc at 2.83 Å, 4 Al at 2.90 Å and 8 Ir at 3.07 Å", "Ir": "6 Al (2 at 2.54 and 4 at 2.62 Å), 2 Ir at 2.83 Å and 4 Sc at 3.07 Å", "Al": "6 Ir (2 at 2.54 and 4 at 2.62 Å), 3 Al (1 at 2.62 and 2 at 2.83 Å) and 2 Sc at 2.90 Å"}, "lowest_mixture_of_other_formulas": [{"formula": "Sc6Ir5Al7", "space_group": "P6_3/mcm", "share_of_atoms": 0.45, "formation_energy_eV_per_atom": -1.045, "structure_is_from": "OQMD"}, {"formula": "ScIr4Al3", "space_group": "P4/mmm", "share_of_atoms": 0.4, "formation_energy_eV_per_atom": -1.067, "structure_is_from": "Alexandria"}, {"formula": "IrAl", "space_group": "Pm-3m", "share_of_atoms": 0.15, "formation_energy_eV_per_atom": -1.037, "structure_is_from": "the Materials Project"}], "energy_above_that_mixture_meV_per_atom": 113}, "structure": {"cell": {"a": 7.351, "c": 2.831}, "sites": [["Sc", "2a", 0, 0, 0], ["Ir", "4h", 0.1709, 0.6709, 0.5], ["Al", "4g", 0.3741, 0.8741, 0]], "relaxed_in": "r²SCAN", "before_relaxation": {"source": "a calculated one from the Alexandria database", "space_group": "P4/mbm", "cell": {"a": 7.399, "c": 2.85}, "sites": [["Sc", "2a", 0, 0, 0], ["Ir", "4h", 0.1711, 0.6711, 0.5], ["Al", "4g", 0.374, 0.874, 0]]}}, "notes_on_the_results": {"notes": ["The magnetic order is undecided, since the lowest states are too close to rank with confidence. DFT often gives a metal weak moments that the real one lacks, so this one's may not be real."]}, "run_times": {"relaxation_and_ground_state": ["The learned potential PET-MAD, first guess at the structure, which DFT may not use (10 atoms): 10 s on 4 vCPUs (Intel Xeon).", "Our DFT code, r²SCAN single point, 9 runs (10 atoms): from 7 s (224 k-points, light settings) to 32 s (576 k-points, spin-polarised) on 4 vCPUs (AMD EPYC), summing to 2.5 min.", "Our DFT code, r²SCAN single point, 9 runs (spin-polarised): from 11 s (10 atoms, 576 k-points) to 38 s (40 atoms, 64 k-points, light settings) on 16 vCPUs (AMD EPYC), summing to 3.2 min.", "Our DFT code, r²SCAN relaxation (10 atoms, 252 k-points, spin-polarised, 6 steps): 14 s on 16 vCPUs (AMD EPYC).", "Our DFT code, r²SCAN single point with band energies (10 atoms, 576 k-points, bands at 168 k-points, spin-polarised): 17 s on 16 vCPUs (AMD EPYC).", "Our DFT code, r²SCAN single point with density of states (10 atoms, 162 k-points, 1,296-point k-mesh for the density of states, spin-polarised): 19 s on 16 vCPUs (AMD EPYC).", "Our DFT code, r²SCAN+SOC single point with density of states (10 atoms, 162 k-points, 1,296-point k-mesh for the density of states): 29 s on 16 vCPUs (AMD EPYC).", "Together these used 84 vCPU-minutes."]}}